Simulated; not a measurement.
{"formula": "La(H2PO2)3", "space_group": "P-1", "property": "Seebeck coefficient against doping and temperature", "of": {"carriers": "holes"}, "method": {"name": "Boltzmann equation at a constant relaxation time, on HSE06's bands with spin–orbit coupling", "program": "The DFT code and BoltzTraP2 26.3.1", "known_error": "In our only tests with gaps over 1 eV in r²SCAN, on three oxides and TiCoSb, whose gaps reach 2.2 eV, it fell short of all 14 measured coefficients, typically by a third. Our tests had bands that were fitted to HSE06's levels at fewer k-points. Our checks add no k-points between the lines that a note describes, so a value can occasionally be off by several times what they show, above all where many bands cross near an edge, as in a supercell."}, "notes": ["Each mass is that of one parabolic band with as many holes and the same conductivity or Seebeck coefficient.", "The values without an axis are for grains of all orientations side by side. In so low a symmetry the axes are the conductivity's principal ones, which are found anew at each doping and temperature.", "While one sign of carrier conducts, the coefficient depends on how the relaxation time changes with energy, and not on its length. The second set of values has scattering in proportion to the density of states, which in doped crystals missed measurements by more, nearly always falling short, and sometimes had the wrong sign.", "The highest power factor is sought among the dopings of 10¹⁷ to 10²¹ per cm³ that give the coefficient the carriers' own sign, and leave the Fermi level within 0.5 eV of the gap.", "Doping only moves the Fermi level in the static crystal's bands, which is crude at 10²¹ per cm³. Phonon drag and polarons are left out, and whether the crystal can be so doped or so heated isn't calculated.", "The remaining notes are on the crystal's structure and ground state.", "The gap in r²SCAN is typically 20 to 30% too narrow, by our tests."], "values": {"net_doping_per_cm3": [1e+18, 1e+19, 1e+20, 1e+21], "seebeck_coefficient_microvolt_per_K": {"300 K": [622, 424, 232, 72], "600 K": [696, 498, 300, 107], "900 K": [730, 532, 334, 136]}, "seebeck_coefficient_with_scattering_by_density_of_states_microvolt_per_K": {"300 K": [564, 366, 175, 28], "600 K": [647, 449, 252, 69], "900 K": [691, 493, 295, 100]}, "seebeck_coefficient_by_axis_microvolt_per_K": {"best conducting": {"300 K": [631, 434, 243, 89], "600 K": [711, 512, 315, 120], "900 K": [739, 541, 342, 140]}, "second": {"300 K": [613, 415, 222, 50], "600 K": [679, 481, 283, 88], "900 K": [718, 520, 322, 126]}, "third": {"300 K": [610, 412, 217, 39], "600 K": [674, 475, 277, 83], "900 K": [717, 519, 321, 130]}}, "conductivity_over_relaxation_time_1e18_per_ohm_m_s": {"300 K": [0.0096, 0.095, 0.92, 6.7], "600 K": [0.0067, 0.067, 0.65, 5.0], "900 K": [0.0047, 0.047, 0.46, 3.7]}, "conductivity_over_relaxation_time_by_axis_1e18_per_ohm_m_s": {"best conducting": {"300 K": [0.014, 0.14, 1.4, 12], "600 K": [0.011, 0.11, 1.1, 9.3], "900 K": [0.0084, 0.084, 0.83, 7.0]}, "second": {"300 K": [0.01, 0.1, 0.96, 6.0], "600 K": [0.0064, 0.063, 0.61, 4.2], "900 K": [0.0042, 0.042, 0.41, 3.1]}, "third": {"300 K": [0.0042, 0.042, 0.39, 2.3], "600 K": [0.0025, 0.025, 0.24, 1.6], "900 K": [0.0016, 0.016, 0.16, 1.2]}}, "fermi_level_below_the_valence_band_top_eV": {"300 K": [-0.12, -0.06, 0.0, 0.1], "600 K": [-0.31, -0.19, -0.07, 0.08], "900 K": [-0.52, -0.34, -0.16, 0.04]}, "conductivity_mass_in_electron_masses": {"300 K": [2.9, 3.0, 3.1, 4.2], "600 K": [4.2, 4.2, 4.3, 5.6], "900 K": [5.9, 6.0, 6.1, 7.5]}, "seebeck_mass_in_electron_masses": {"300 K": [2.7, 2.7, 2.7, 2.5], "600 K": [2.4, 2.4, 2.4, 2.0], "900 K": [2.1, 2.1, 2.1, 1.8]}, "highest_power_factor_over_relaxation_time_1e10_W_per_m_K2_s": {"300 K": 5.7, "600 K": 8.1, "900 K": 8.0}, "doping_at_that_power_factor_per_cm3": {"300 K": 3e+20, "600 K": 4e+20, "900 K": 5e+20}, "seebeck_coefficient_at_that_power_factor_microvolt_per_K": {"300 K": 159, "600 K": 187, "900 K": 195}, "gap_of_these_bands_eV": 7.0}, "structure": {"cell": {"a": 6.783, "b": 7.097, "c": 8.862, "alpha": 82.21, "beta": 74.59, "gamma": 71.83}, "sites": [["La", "2i", 0.2288, 0.4203, 0.1441], ["H", "2i", 0.1241, 0.8469, 0.6756], ["H", "2i", 0.1551, 0.9366, 0.8975], ["H", "2i", 0.2927, 0.8232, 0.3349], ["H", "2i", 0.2966, 0.4121, 0.5577], ["H", "2i", 0.3334, 0.0917, 0.5604], ["H", "2i", 0.399, 0.1401, 0.8107], ["P", "2i", 0.1784, 0.2785, 0.5628], ["P", "2i", 0.2204, 0.7756, 0.802], ["P", "2i", 0.3969, 0.8624, 0.1792], ["O", "2i", 0.0166, 0.2873, 0.7191], ["O", "2i", 0.0951, 0.3086, 0.4165], ["O", "2i", 0.1245, 0.612, 0.893], ["O", "2i", 0.2814, 0.0651, 0.1198], ["O", "2i", 0.4271, 0.6875, 0.0834], ["O", "2i", 0.4601, 0.7159, 0.7403]], "relaxed_in": "r²SCAN", "starting_structure": "a measured one from the Crystallography Open Database"}, "ground_state": {"method": "r²SCAN", "program": "dft", "energy_above_hull_meV_per_atom": 48, "magnetic_order": "none"}, "notes_on_the_results": {"notes": ["HSE06's levels were calculated at every k-point. A rough fit to them, from r²SCAN's bands, served only to choose the first of those k-points.", "The bands have a gap of 7.00 eV, against a gap of 5.47 eV in r²SCAN with spin–orbit coupling. HSE06 places f bands only roughly, so these results would be unreliable if the narrow f bands of La lay near a band edge, which this calculation doesn't tell.", "Within 0.3 eV of their top, the valence bands have maxima at Γ (one valley).", "The sums count the calculated bands' states within 1.2 eV of the band edges, with BoltzTraP2's limit on the Fermi function's argument (fd._FD_XMAX) set to 60. For the second set, our script finds the mean squared velocity at each energy in bins of 0.005 meV, on up to eight randomly shifted k-meshes.", "BoltzTraP2 interpolated the bands from 290 k-points that symmetry leaves distinct, and misses further points near the edges by about 2 meV. The crystal's lattice planes lie up to 8.5 Å apart, so each k-point near a band edge was put on a line of 12 across the zone, at right angles to those planes. As a check, the sums were repeated with lines of half as many, and with a Fourier series that is smoother from one line to the next, each time with other random shifts. That changes the given tables of Seebeck coefficients and conductivities by 2% or less, with a coefficient's size taken as at least 86 μV/K and at most 500."]}, "run_times": {"this_property": ["r²SCAN+SOC single point with band energies, 4 runs (32 atoms, 32 k-points): from 15 s (bands at 7 k-points) to 81 s (bands at 61 k-points) on 16 vCPUs, summing to 3.4 min.", "Gaussian-process model of a hybrid's correction to the bands, 5 runs: 1 to 4 s each on 4 vCPUs (Intel Xeon), summing to 12 s.", "HSE06+SOC single point with band energies, 4 runs (32 atoms, 12 k-points, light settings): from 1.8 min (bands at 12 k-points) to 4.1 min (bands at 18 k-points) on 32 vCPUs (Intel Xeon), summing to 11 min.", "HSE06+SOC single point with band energies, 5 runs (32 atoms, 12 k-points, light settings): from 17 min (bands at 52 k-points) to 31 min (bands at 74 k-points) on 32 vCPUs (Intel Xeon), summing to 1.9 h.", "BoltzTraP2, band interpolation and Boltzmann transport, 3 runs (32 atoms, 27 bands): from 44 s (146 irreducible k-points) to 45 s (290 irreducible k-points) on 4 vCPUs (AMD EPYC), summing to 2.2 min.", "BoltzTraP2, band interpolation and search for valleys (32 atoms, 27 bands, 68 irreducible k-points): 2 s on 4 vCPUs (AMD EPYC).", "Together these used 66 vCPU-hours."]}}